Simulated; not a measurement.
{"formula": "HfTiRh", "space_group": "P4/nmm", "property": "optical response and colour of a metal", "method": {"name": "r²SCAN", "program": "dft", "known_error": "In our tests on 21 metals, its reflectance near 633 nm missed the measured one by 4 percentage points in the median, but by 19 to 28 in copper, TiN and AuAl₂, and in an earlier test by 38 in VN."}, "notes": ["The spectrum is that of independent particles, without local fields or spin–orbit coupling. The free electrons' damping isn't calculated, but taken as 0.1 eV. The transitions between bands are smeared by 0.1 eV, and their lifetimes, which would smooth peaks and dips, are left out.", "A reflectance is a flat surface's at normal incidence, and the colour is that of its mirror reflection in daylight. They and ε are means over polarisations. The film is free-standing and has that mean ε, and the sunlight is AM1.5G. The sphere is far smaller than the wavelength, and a value for a range is a mean over photon energy.", "The lowest plasmon is taken as the first energy at which ε₁ rises through zero with an ε₂ under 2, or under 5 if that zero is sharp. The strongest peak of energy loss can lie far higher. Over 8 eV ε₁ often grazes zero, so the plasmon can be many eV wide, and another zero could have counted. Its energy hasn't been tested against measurement."], "values": {"unscreened_plasma_energy_of_free_electrons_eV": 3.75, "least_unscreened_plasma_energy_over_polarisations_eV": 3.06, "polarisation_of_plasmon_and_onset": "across c", "lowest_plasmon_eV": 9.74, "interband_onset_eV": null, "reflectance_percent": {"450 nm": 47, "550 nm": 63, "633 nm": 60, "650 nm": 60}, "permittivity_at_633_nm": {"ε1": 0.38, "ε2": 31}, "interband_ε2": {"0.5 eV": 80, "0.75 eV": 51, "1 eV": 38, "1.25 eV": 32, "1.5 eV": 27, "2 eV": 30, "3 eV": 15, "5 eV": 10}, "colour_CIELAB": {"L*": 82, "a*": -3, "b*": 13, "C*": 13}, "sunlight_absorbed_by_an_opaque_piece_percent": 41, "daylight_through_a_10_nm_film_percent": 19, "width_of_hyperbolic_range_eV": 0.0, "absorption_of_a_small_sphere_in_water_um2_per_um3": {"400 to 700 nm": 14, "700 to 1350 nm": 4.4}, "mean_interband_ε2_from_800_to_2500_nm": 45}, "structure": {"origin_choice": 2, "cell": {"a": 3.135, "c": 10.316}, "sites": [["Hf", "2c", 0.25, 0.25, 0.101], ["Ti", "2c", 0.25, 0.25, 0.4174], ["Rh", "2c", 0.25, 0.25, 0.7291]], "relaxed_in": "r²SCAN", "starting_structure": "a calculated one from the Open Quantum Materials Database"}, "ground_state": {"method": "r²SCAN", "program": "dft", "energy_above_hull_meV_per_atom": 22, "magnetic_order": "none"}, "notes_on_the_results": {"notes": ["The free electrons' plasma energy is 3.75 eV (4.1 across c and 3.1 along c). The plasmon is given for light polarised across c, where the crystal conducts best. That polarisation's ε₁ first rises through zero at 0.47 eV, but with an ε₂ of 97 that is too damped to count as a plasmon. The lowest zero that is sharp, or has little loss, is the plasmon at 9.74 eV.", "Up to 8 eV, the mean ε₂ of the transitions between bands has local peaks of 89 at 0.6 eV and 21 at 3.8 eV. For light polarised across c, the ε₂ of the transitions between bands is already over 1 at 0.3 eV, the lowest energy that is looked at, so no onset is given. A clear window, in which it stays under 1 just above the plasmon, is looked for only where the plasmon lies under 5 eV.", "At 633 nm, by axis, ε is −2.3 + 31i across c and 5.8 + 29i along c. Depending on the polarisation, it reflects 62% across c and 57% along c, a contrast of 5 points.", "Between 0.5 and 5 eV, a small sphere of it in water absorbs with its most prominent peak at 3.36 eV, where its cross-section for each volume is 21 μm² per μm³ and ε is 3.0 + 12i for the polarisation that absorbs most. By 5 eV that cross-section has risen further, to 50. The sphere's plasmon needs ε₁ near −3.5 and a small ε₂.", "From 0.53 eV to 1.44 eV, ε₁ is negative for one polarisation and positive for another, and that is the widest of several such stretches. But to count as hyperbolic it has to be larger in size than ε₂ in both, and no such range is 0.05 eV wide. Within that stretch it comes nearest at 0.84 eV, where ε is −22 + 42i across c and 14 + 46i along c."]}, "run_times": {"this_property": ["r²SCAN single point with independent-particle optics (6 atoms, 588 k-points, 147-point k-mesh for the optics, 117 bands, k·p interpolation between the k-points): 49 s on 4 vCPUs (AMD EPYC)."]}}